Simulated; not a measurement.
{"formula": "YAg6Al6", "space_group": "Immm", "property": "optical response and colour of a metal", "method": {"name": "r²SCAN", "program": "dft", "known_error": "In our tests on 21 metals, its reflectance near 633 nm missed the measured one by 4 percentage points in the median, but by 19 to 28 in copper, TiN and AuAl₂, and in an earlier test by 38 in VN."}, "notes": ["The spectrum is that of independent particles, without local fields or spin–orbit coupling. The free electrons' damping isn't calculated, but taken as 0.1 eV. The transitions between bands are smeared by 0.1 eV, and their lifetimes, which would smooth peaks and dips, are left out.", "A reflectance is a flat surface's at normal incidence, and the colour is that of its mirror reflection in daylight. They and ε are means over polarisations. The film is free-standing and has that mean ε, and the sunlight is AM1.5G. The sphere is far smaller than the wavelength, and a value for a range is a mean over photon energy. The dip is the lowest clear local minimum from 390 to 750 nm, and its place is only rough.", "r²SCAN puts the filled d bands of Ag too high, so any transitions from them begin too low, in a true metal by some tenths of an eV.", "The lowest plasmon is taken as the first energy at which ε₁ rises through zero with an ε₂ under 2, or under 5 if that zero is sharp. The strongest peak of energy loss can lie far higher. Over 8 eV ε₁ often grazes zero, so the plasmon can be many eV wide, and another zero could have counted. Its energy hasn't been tested against measurement."], "caution": "The crystal's structure or ground state is in some doubt; see the notes after the results.", "values": {"unscreened_plasma_energy_of_free_electrons_eV": 5.19, "least_unscreened_plasma_energy_over_polarisations_eV": 4.72, "polarisation_of_plasmon_and_onset": "along a", "lowest_plasmon_eV": 12.48, "interband_onset_eV": null, "reflectance_percent": {"450 nm": 60, "550 nm": 59, "633 nm": 61, "650 nm": 61}, "permittivity_at_633_nm": {"ε1": -3.3, "ε2": 26}, "dip_in_reflectance": {"wavelength_nm": 520, "reflectance_percent": 57}, "interband_ε2": {"0.5 eV": 72, "0.75 eV": 34, "1 eV": 28, "1.25 eV": 28, "1.5 eV": 25, "2 eV": 25, "3 eV": 19, "5 eV": 4.5}, "plasmonic_quality_−ε1/ε2_at_633_nm": 0.13, "colour_CIELAB": {"L*": 81, "a*": 3, "b*": -1, "C*": 3}, "sunlight_absorbed_by_an_opaque_piece_percent": 36, "daylight_through_a_10_nm_film_percent": 19, "width_of_hyperbolic_range_eV": 0.0, "absorption_of_a_small_sphere_in_water_um2_per_um3": {"400 to 700 nm": 12, "700 to 1350 nm": 4.9}, "mean_interband_ε2_from_800_to_2500_nm": 34}, "structure": {"cell": {"a": 5.482, "b": 9.012, "c": 9.29}, "sites": [["Y", "2a", 0, 0, 0], ["Ag", "4h", 0, 0.295, 0.5], ["Ag", "8k", 0.25, 0.25, 0.25], ["Al", "4g", 0, 0.3515, 0], ["Al", "4i", 0, 0, 0.3549], ["Al", "4j", 0.5, 0, 0.2205]], "relaxed_in": "r²SCAN", "starting_structure": "a guess, made by putting other elements into another crystal's structure, and relaxing or resizing it with learned potentials"}, "ground_state": {"method": "r²SCAN", "program": "dft", "energy_above_hull_meV_per_atom": 23, "magnetic_order": "none"}, "notes_on_the_results": {"notes": ["The free electrons' plasma energy is 5.19 eV (6.0 along a, 4.8 along b and 4.7 along c). The plasmon is given for light polarised along a, where the crystal conducts best. With the transitions between bands, the lowest plasmon lies at 12.48 eV, where that polarisation's ε₁ rises through zero and ε₂, with the free electrons' part, is 1.1.", "For light polarised along a, the ε₂ of the transitions between bands is already over 1 at 0.3 eV, the lowest energy that is looked at, so no onset is given. A clear window, in which it stays under 1 just above the plasmon, is looked for only where the plasmon lies under 5 eV.", "At 633 nm, by axis, ε is −11 + 22i along a, 3.8 + 34i along b and −3.2 + 23i along c. Depending on the polarisation, it reflects 66% along a, 60% along b and 58% along c, a contrast of 7 points by the unrounded values.", "The absorption of a small sphere of it in water has no strong, clear peak between 0.5 and 5 eV, but rises to 115 μm² per μm³ by 5 eV. The sphere's plasmon needs ε₁ near −3.5 and a small ε₂.", "From 1.12 eV to 2.04 eV, ε₁ is negative for one polarisation and positive for another, and that is the widest of several such stretches. But to count as hyperbolic it has to be larger in size than ε₂ in both, and no such range is 0.05 eV wide. Within that stretch it comes nearest at 1.64 eV, where ε is −8.3 + 22i along a, 9.0 + 24i along b and −6.1 + 24i along c.", "The remaining notes are on the crystal's structure and ground state.", "Another structure of this formula, one from Alexandria in space group Immm too but with its atoms arranged differently, lies 14 meV per atom below the crystal."]}, "run_times": {"this_property": ["r²SCAN single point with independent-particle optics (13 atoms, 256 k-points, 128-point k-mesh for the optics, 147 bands, k·p interpolation between the k-points): 2.2 min on 4 vCPUs (Intel Xeon)."]}}